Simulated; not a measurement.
{"formula": "Pb2US4Br", "space_group": "C2/m", "property": "band gap", "method": {"name": "HSE06, without phonons or spin–orbit coupling", "program": "dft", "known_error": "We have no test on such magnets, and in our tests on four magnetic dioxides of actinides HSE06 missed the measured gap by 0.3 eV on average."}, "notes": ["Whether the gap is direct is judged in the zone of the magnetic cell, which is twice as large as the crystal's primitive cell and folds its bands.", "Spin–orbit coupling, which is left out, splits a partly filled f shell, and may change this gap markedly.", "The remaining notes are on the crystal's structure and ground state.", "A partly filled 5f shell has several states in r²SCAN, and a calculation can end in one that is up to 0.1 eV per atom above the lowest, with another gap and another ranking of the magnetic orders.", "The ground state's moments on uranium are the spins alone, without the orbital moments that spin–orbit coupling brings. The real moments on uranium, and their order, may be quite different, or they may vanish.", "r²SCAN puts the filled 5f levels of uranium too high and the empty ones too low, so the real gap may be much wider than r²SCAN's.", "r²SCAN+rVV10 can choose the wrong magnetic order, or give one to a crystal that really has none."], "caution": "The crystal's structure or ground state is in some doubt; see the notes after the results.", "structure": {"cell": {"a": 12.94, "b": 4.077, "c": 8.981, "beta": 117.4}, "sites": [["Pb", "4i", 0.2014, 0, 0.6954], ["U", "2a", 0, 0, 0], ["S", "4i", 0.1511, 0, 0.3125], ["S", "4i", 0.3857, 0, 0.047], ["Br", "2d", 0, 0.5, 0.5]], "relaxed_in": "r²SCAN+rVV10", "starting_structure": "a calculated one from the Alexandria database"}, "values": {"band_gap_eV": 1.76, "gap_type": "direct", "least_direct_gap_eV": 1.76, "band_gap_with_spin_orbit_eV": null}, "ground_state": {"method": "r²SCAN+rVV10", "program": "dft", "energy_above_hull_meV_per_atom": 15, "band_gap_eV": 1.05, "band_gap_with_spin_orbit_eV": 0.85, "magnetic_order": "antiferromagnetic"}, "notes_on_the_results": {"notes": ["HSE06 with spin–orbit coupling isn't set up here for magnets. The change that the coupling makes in r²SCAN+rVV10 would leave a gap of 1.56 eV, but what it does to this partly filled shell there needn't hold in HSE06.", "The remaining notes are on the crystal's structure and ground state.", "The crystal's strongest bonds, judged by their lengths, formed layers before its relaxation, and now form a three-dimensional network."]}, "run_times": {"this_property": ["HSE06 single point with band energies, 2 runs (16 atoms, 18 k-points, bands at 8 k-points, spin-polarised): 5.2 to 5.8 min each on 16 vCPUs (AMD EPYC).", "PBEsol+U single point, 2 runs (16 atoms, 8 k-points, spin-polarised): 25 s to 4.5 min each on 4 vCPUs (Intel Xeon).", "PBEsol+U search for the lowest filling of the orbitals (16 atoms, 8 k-points, spin-polarised, light settings): 4.4 min on 4 vCPUs (Intel Xeon).", "HSE06 single point with band energies, with its SCF unconverged (16 atoms, 18 k-points, bands at 8 k-points, spin-polarised): 88 s on 16 vCPUs (AMD EPYC).", "Together these used 4.0 vCPU-hours."]}}